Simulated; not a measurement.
{"formula": "C4H4N6O2", "space_group": "P2_1/c", "property": "refractive index and optical absorption", "method": {"name": "r²SCAN+rVV10 by independent particles, moved to HSE06's gap, without excitons, local fields, phonons or spin–orbit coupling", "program": "dft", "known_error": "In our tests on three crystals of molecules or rare-gas atoms the refractive index was 6 to 9% too high, partly because their relaxed cells are denser than the measured ones."}, "notes": ["Local fields, which are strong in a molecule or a molecular ion, would lower the index most along its bonds, and can halve the birefringence, though they hardly changed a carbonate's.", "The onsets rest on HSE06's gap, which is too narrow in such crystals, and leave out excitons, which lower a real edge and so take back much of that error, or reverse it. In our two tests, that gap lay 0.3 and 0.4 eV above the measured edge of absorption."], "caution": "The crystal's structure or ground state is in some doubt; see the notes after the results.", "structure": {"cell": {"a": 9.013, "b": 4.994, "c": 6.427, "beta": 89.93}, "sites": [["C", "4e", 0.1338, 0.0213, 0.0592], ["C", "4e", 0.2918, 0.048, 0.1325], ["H", "4e", 0.3219, 0.6468, 0.0957], ["H", "4e", 0.4762, 0.679, 0.685], ["O", "4e", 0.3371, 0.2319, 0.6944], ["N", "4e", 0.0415, 0.2197, 0.1098], ["N", "4e", 0.0965, 0.6974, 0.452], ["N", "4e", 0.3714, 0.6743, 0.624]], "relaxed_in": "r²SCAN+rVV10", "starting_structure": "a measured one from the Crystallography Open Database"}, "values": {"refractive_index_at_long_wavelengths": 1.82, "electronic_permittivity": 3.32, "refractive_index_at_589_nm": 1.88, "refractive_index_at_589_nm_by_polarisation": {"at 15° from c": 1.62, "at 15° from a": 1.97, "along b": 2.04}, "birefringence_at_long_wavelengths": 0.367, "birefringence_at_589_nm": 0.423, "abbe_number": null, "onset_of_direct_absorption_at_1_per_μm_eV": 2.79, "onset_above_band_gap_eV": 0.05, "onset_of_direct_absorption_at_10_per_μm_eV": 4.59, "direct_absorption_at_589_nm_per_μm": 0, "efficiency_of_an_ideal_solar_cell_0.5_μm_thick_by_direct_absorption_percent": 7.2}, "ground_state": {"method": "r²SCAN+rVV10", "program": "dft", "energy_above_hull_meV_per_atom": 283, "magnetic_order": "none"}, "notes_on_the_results": {"notes": ["Every transition is moved up by 1.36 eV, which makes the least direct gap 2.74 eV, as in HSE06. That is also its band gap.", "The transition across r²SCAN+rVV10's least direct gap, at Γ, is weak: its Kane energy 2|p|²/m is 0.01 eV, as a mean over polarisations. The first transition at that point whose mean Kane energy is 1 eV or more lies 2.73 eV higher.", "Some polarisation reaches 1 per μm at 2.75 eV, and at 3.85 eV all of them do, a spread of 1.11 eV. The first polarisation lies at 20° from c and the last nearly perpendicular to the bc plane, 62° apart.", "Up to 10 eV, the mean ε₂, smoothed by 0.1 eV, has 6 peaks, of which the lowest in energy and the most prominent are 0.59 at 3.1 eV, 4.0 at 6.3 eV, 4.5 at 7.5 eV and 1.5 at 9.0 eV.", "The mean index rises by 0.0718 from 656 to 486 nm, for an Abbe number of 12.3, which doesn't count, since the crystal absorbs at or near those wavelengths.", "Sunlight (AM1.5G) offers 3.6 mA/cm² above the band gap of 2.74 eV, of which a film 500 nm thick on a mirror, with no reflection at its front, absorbs 3.2. With only the radiative loss of a perfect absorber with that gap, a film's efficiency would be 7.2%.", "The remaining notes are on the crystal's structure and ground state.", "Its volume ends 6% smaller than in the measured structure from which it began. The calculation leaves out thermal and zero-point expansion.", "In our tests on crystals of molecules, so narrow a gap in r²SCAN+rVV10 was typically 25 to 40% narrower than HSE06's, which may itself be too narrow."]}, "run_times": {"this_property": ["HSE06 single point (32 atoms, 64 k-points): 18 s on 16 vCPUs (AMD EPYC).", "r²SCAN+rVV10 single point with independent-particle optics (32 atoms, 60 k-points, 30-point k-mesh for the optics, 136 bands, k·p interpolation between the k-points): 17 s on 16 vCPUs (AMD EPYC).", "r²SCAN+rVV10 single point with independent-particle optics (32 atoms, 60 k-points, 1 k-point for the optics, 39 empty bands): 10 s on 16 vCPUs (AMD EPYC).", "Together these used 12 vCPU-minutes."]}}